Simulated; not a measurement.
{"formula": "CuPtSe3", "space_group": "C2/m", "property": "electric field gradients and quadrupole couplings", "method": {"name": "r²SCAN", "program": "dft", "known_error": "In our tests on 74 crystals, 83 quadrupole couplings of various elements lay typically 10% from the measured ones, and within 25% four times in five, though small ones can be far off."}, "notes": ["The gradients are for atoms at rest. Vzz is the tensor's principal value of largest size. A coupling is the size of eQVzz/h, for the isotope's tabulated quadrupole moment Q (Stone, IAEA, INDC(NDS)-0833, 2021). A site's number counts its element's sites in the structure's order.", "Spin–orbit coupling is left out, which can move the gradients at and beside Pt. In our tests it moved some heavy elements' by next to nothing, and Bi's in Bi₂Se₃ by over half."], "caution": "Some of these results are doubtful; see the notes after them.", "values": {"sites": {"Cu": {"Vzz_1e21_V_per_m2": 1.95, "asymmetry": 0.56, "Vzz_axis": "at 86° to its shortest bond (to Se)", "isotope": "63Cu", "quadrupole_coupling_size_MHz": 10.4, "highest_NQR_line_MHz": 5.44}, "Pt": {"Vzz_1e21_V_per_m2": null}, "Se1": {"Vzz_1e21_V_per_m2": -22.3, "asymmetry": 0.05}, "Se2": {"Vzz_1e21_V_per_m2": -25.6, "asymmetry": 0.17}}}, "structure": {"cell": {"a": 6.398, "b": 11.315, "c": 6.044, "beta": 112.09}, "sites": [["Cu", "4i", 0.1337, 0, 0.3202], ["Pt", "4g", 0, 0.3341, 0], ["Se", "4i", 0.2628, 0, 0.7557], ["Se", "8j", 0.2307, 0.3162, 0.7454]], "relaxed_in": "r²SCAN", "starting_structure": "a calculated one from the Alexandria database"}, "ground_state": {"method": "r²SCAN", "program": "dft", "energy_above_hull_meV_per_atom": 69, "magnetic_order": "none"}, "notes_on_the_results": {"notes": ["In 10²¹ V/m², Vzz comes out as +4.35 (asymmetry 0.46) at Pt. That isn't given as a value, since it's what is left of large parts that cancel, on which our codes have disagreed.", "By Löwdin's projections, Cu's d orbitals hold 9.68 electrons, and dxy + dx²−y² − (dxz + dyz)/2 − dz² is 0.00, with z along the axis of Vzz. These counts move charge from anions to cations, so they compare only between sites with like neighbours, and to about 0.03 electron. A positive imbalance makes Vzz more positive, but uneven p orbitals, which aren't counted, often outweigh it.", "At Se1 and Se2, a coarser mesh of k-points may change the gradient by up to a quarter, or by 0.04 × 10²¹ V/m² where it is small."]}, "run_times": {"this_property": ["r²SCAN single point with electric field gradients, 2 runs (10 atoms): 22 s (972 k-points) and 68 s (2,366 k-points) on 16 vCPUs.", "r²SCAN single point (10 atoms, 8×8×8 k-mesh): 20 s on 16 vCPUs (AMD EPYC).", "Together these used 29 vCPU-minutes."]}}